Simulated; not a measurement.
{"formula": "Na5Cr3F14", "space_group": "P2_1/c", "property": "Bader charges", "method": {"name": "r²SCAN+U (U = 1 eV on Cr), with Bader's analysis of the density", "program": "our DFT code", "known_error": "In our tests on over 100 crystals, our DFT code's and VASP's mean charges of an element differed by 0.01 e in the median, and by about 0.3 e at most, in perchlorates, where our DFT code's match a calculation with all the electrons."}, "notes": ["A Bader charge is not an oxidation state: in a salt it's usually smaller, and in an alloy it also counts how the atoms share the space.", "Our own script averages the atoms' charges, and gives any maximum of the density on a bond between two like atoms of a non-metal or metalloid to those atoms.", "The remaining notes are on the crystal's structure and ground state.", "In our tests on five chlorides and bromides, the gap in r²SCAN with a U was up to 1.5 eV too narrow. We have tested no fluoride, whose gap may be several eV too narrow.", "r²SCAN+U can choose the wrong magnetic order, or give one to a crystal that really has none."], "caution": "The crystal's structure or ground state is in some doubt; see the notes after the results.", "values": {"mean_charges_e": {"Na": 0.91, "Cr": 2.06, "F": -0.77}, "mean_basin_volumes_Å3": {"Na": 8.6, "Cr": 7.4, "F": 14.7}}, "structure": {"cell": {"a": 7.242, "b": 7.169, "c": 12.626, "beta": 124.38}, "sites": [["Na", "2a", 0, 0, 0], ["Na", "4e", 0.0101, 0.2314, 0.7361], ["Na", "4e", 0.4903, 0.6907, 0.2498], ["Cr", "2b", 0.5, 0, 0], ["Cr", "2c", 0, 0, 0.5], ["Cr", "2d", 0.5, 0, 0.5], ["F", "4e", 0.1052, 0.6601, 0.1431], ["F", "4e", 0.1491, 0.2097, 0.6086], ["F", "4e", 0.1819, 0.5038, 0.3842], ["F", "4e", 0.255, 0.5847, 0.0035], ["F", "4e", 0.3028, 0.0522, 0.3234], ["F", "4e", 0.4554, 0.5674, 0.63], ["F", "4e", 0.4811, 0.2478, 0.5495]], "relaxed_in": "r²SCAN+U (U = 1 eV on Cr)", "starting_structure": "a measured one from the Crystallography Open Database"}, "ground_state": {"method": "r²SCAN+U", "program": "our DFT code", "energy_above_hull_meV_per_atom": 6, "magnetic_order": "antiferromagnetic", "kind_of_order_is_decided_in_this_method": false}, "notes_on_the_results": {"notes": ["The remaining notes are on the crystal's structure and ground state.", "The magnetic order is undecided, since the lowest states are too close to rank with confidence.", "The gap depends on the order: in r²SCAN+U and on the same k-points, another state, with a net moment of 3.0 μB per formula unit, has a gap that is 0.06 eV narrower."]}, "run_times": {"this_property": ["Our DFT code, r²SCAN+U single point with Bader charges (44 atoms, 72 k-points, spin-polarised): 1.7 min on 16 vCPUs (AMD EPYC)."]}}